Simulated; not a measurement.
{"formula": "CsMnPuF6", "space_group": "P312", "property": "electric field gradients and quadrupole couplings", "method": {"name": "r²SCAN+U (U = 1.7 eV on Mn and 1 eV on Pu)", "program": "dft", "known_error": "In our tests on 74 crystals, none a known magnet or with a U, 83 quadrupole couplings lay typically 10% from the measured ones, but small ones can be far off, and in four salts with nearly degenerate d orbitals Fe's Mössbauer splittings were mostly 1.6 to 3 times too large."}, "notes": ["The gradients are for atoms at rest. Vzz is the tensor's principal value of largest size. A coupling is the size of eQVzz/h, for the isotope's tabulated quadrupole moment Q (Stone, IAEA, INDC(NDS)-0833, 2021).", "Spin–orbit coupling is left out, which can move the gradients at and beside Pu. In our tests it moved some heavy elements' by next to nothing, and Bi's in Bi₂Se₃ by over half.", "The gradients are those of the magnetic state, whose order, uneven filling of the orbitals or slight distortion can give a site a gradient or an asymmetry that the structure's symmetry forbids. Where it makes a site's atoms differ, the largest is given. An NQR line leaves out the hyperfine field of that order, which would split it.", "The remaining notes are on the crystal's structure and ground state.", "In our tests on five chlorides and bromides, the gap in r²SCAN with a U was up to 1.5 eV too narrow. We have tested no fluoride, whose gap may be several eV too narrow.", "With spin–orbit coupling a gap in r²SCAN+U is usually too narrow, so it needn't be nearer the real one than the gap without.", "r²SCAN+U can choose the wrong magnetic order, or give one to a crystal that really has none."], "caution": "The crystal's structure or ground state is in some doubt; see the notes after the results.", "values": {"sites": {"Cs": {"Vzz_1e21_V_per_m2": -3.29, "asymmetry": 0.26, "isotope": "133Cs", "quadrupole_coupling_size_MHz": 0.273, "highest_NQR_line_MHz": 0.058}, "Mn": {"Vzz_1e21_V_per_m2": 0.81, "asymmetry": 0.55, "Vzz_axis": "at 65° to its shortest bond (to F)", "isotope": "55Mn", "quadrupole_coupling_size_MHz": 6.47, "highest_NQR_line_MHz": 1.85}, "Pu": {"Vzz_1e21_V_per_m2": null}, "F": {"Vzz_1e21_V_per_m2": 2.76, "asymmetry": 0.72}}}, "structure": {"cell": {"a": 6.047, "c": 6.235}, "sites": [["Cs", "1a", 0, 0, 0], ["Mn", "1d", "1/3", "2/3", 0.5], ["Pu", "1f", "2/3", "1/3", 0.5], ["F", "6l", 0.0196, 0.3946, 0.6876]], "relaxed_in": "r²SCAN+U (U = 1.7 eV on Mn and 1 eV on Pu)", "starting_structure": "a calculated one from the Alexandria database"}, "ground_state": {"method": "r²SCAN+U", "program": "dft", "energy_above_hull_meV_per_atom": 129, "magnetic_order": "ferrimagnetic"}, "notes_on_the_results": {"notes": ["In 10²¹ V/m², Vzz comes out as +30.7 (asymmetry 0.10) at Pu. That isn't given as a value, since the f shell may be partly filled, and this calculation can't be relied on for which of its orbitals are filled.", "By Löwdin's projections, Mn's d orbitals hold 5.19 electrons, and dxy + dx²−y² − (dxz + dyz)/2 − dz² is +0.01, with z along the axis of Vzz. These counts move charge from anions to cations, so they compare only between sites with like neighbours, and to about 0.03 electron. A positive imbalance makes Vzz more positive, but uneven p orbitals, which aren't counted, often outweigh it.", "The remaining notes are on the crystal's structure and ground state.", "The ground state's moments on plutonium are the spins alone, without the orbital moments that spin–orbit coupling brings. The real moments on plutonium, and their order, may be quite different, or they may vanish.", "An order of the f orbitals shifts atoms by up to 0.03 Å, which is averaged out in the structure that is given.", "The electrons with a U may settle in several states, and this is the lowest that a search found in this cell."]}, "run_times": {"this_property": ["r²SCAN+U single point with electric field gradients (9 atoms, 192 k-points, spin-polarised): 47 s on 16 vCPUs (Intel Xeon).", "r²SCAN+U single point (9 atoms, 192 k-points, spin-polarised): 52 s on 16 vCPUs (Intel Xeon).", "Together these used 26 vCPU-minutes."]}}